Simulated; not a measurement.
{"formula": "Rh2PtZn", "space_group": "I-4m2", "property": "orbital make-up of the electronic states", "method": {"name": "r²SCAN, with Löwdin's projections of the states", "program": "our DFT code", "known_error": "In our tests on 61 crystals, our DFT code and VASP agreed within 0.05 eV on a centre and 1 point on a share nine times in ten, but another choice of orbitals often changes a share by 10 to 60% of itself, and typically moves a centre by 0.1 eV, or by 0.3 for an early metal's d and 0.7 for a metal's p."}, "notes": ["Our DFT code projects the states on free atoms' orbitals, made orthogonal by Löwdin's method, and our own script averages over energy, so counts and shares are approximate.", "A shell's centre is the mean energy of the middle 80% of its filled states, over all its element's atoms, and its marks are the means around their 10% and 90% points. Its count includes its share of the bonds, so a formally empty shell has one too.", "In our tests against measurement (in arXiv:1505.05245 and arXiv:2007.11150), r²SCAN put the d states of Zn and Cd 1.6 to 3.2 eV too high.", "Energies are from the Fermi level, and states are counted down to −12 eV, or −17 for Zn 3d. A shell may have gaps between its marks, so its centre is a mean and needn't be a level. Weight in a distant band can pull a mark far out, and the centre too.", "Densities of states are of both spins, and are converged to about 5%, except beside narrow peaks and in dips. Those at the Fermi level are averaged over about 0.1 eV, so beside a steep edge they take in its tail.", "The rest of the states lies in shells that aren't named, such as most elements' outer s, or in no orbital, as between the atoms. Most metals' empty p shells aren't projected on, so their neighbours' counts and shares take in part of that weight.", "These states are calculated without spin–orbit coupling, which would split Pt 5d."], "values": {"filled_shells": {"Rh 4d": {"electrons_per_atom": 8.4, "centre_eV": -2.8, "lower_mark_eV": -5.5, "upper_mark_eV": -0.8}, "Pt 5d": {"electrons_per_atom": 9.0, "centre_eV": -3.76, "lower_mark_eV": -6.0, "upper_mark_eV": -1.2}, "Zn 3d": {"electrons_per_atom": 10.0, "centre_eV": -7.31, "lower_mark_eV": -7.6, "upper_mark_eV": -6.2}}, "states_at_the_fermi_level_per_eV_per_atom": 0.79, "mean_states_per_eV_per_atom_in_ranges_from_the_fermi_level": {"−1.5 to 0 eV": 1.05, "−0.3 to 0 eV": 0.55, "0 to 0.3 eV": 1.27, "0 to 1.5 eV": 0.64}, "shares_at_the_fermi_level_percent": {"Rh 4d": 74, "Pt 5d": 19, "the rest": 7}, "states_at_the_fermi_level_per_eV_per_atom_of_its_element": {"Rh 4d": 1.16, "Pt 5d": 0.59, "Zn 3d": 0.011}}, "structure": {"cell": {"a": 3.843, "c": 7.583}, "sites": [["Rh", "2a", 0, 0, 0], ["Rh", "2c", 0, 0.5, 0.25], ["Pt", "2b", 0, 0, 0.5], ["Zn", "2d", 0, 0.5, 0.75]], "relaxed_in": "r²SCAN", "starting_structure": "a calculated one from the Alexandria database"}, "ground_state": {"method": "r²SCAN", "program": "our DFT code", "energy_above_hull_meV_per_atom": 50, "magnetic_order": "none"}, "notes_on_the_results": {"notes": ["Within 1.5 eV of the Fermi level the density of states, per eV and atom and averaged over about 0.1 eV, is highest (1.54) at −1.25 eV. Within 1.5 eV of the Fermi level it is lowest (0.24) at the upper end of that range."]}, "run_times": {"this_property": ["Our DFT code, r²SCAN single point with density of states (4 atoms, 10×10×10 k-mesh, 19×19×19 k-mesh for the density of states): 37 s on 4 vCPUs (AMD EPYC)."]}}